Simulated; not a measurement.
{"formula": "Hf2ON2", "space_group": "P1", "property": "orbital make-up of the electronic states", "method": {"name": "r²SCAN, with Löwdin's projections of the states", "program": "our DFT code", "known_error": "In our tests on 61 crystals, our DFT code and VASP agreed within 0.05 eV on a centre and 1 point on a share nine times in ten, but another choice of orbitals often changes a share by 10 to 60% of itself, and typically moves a centre by 0.1 eV, or by 0.3 for an early metal's d and 0.7 for a metal's p."}, "notes": ["Our DFT code projects the states on free atoms' orbitals, made orthogonal by Löwdin's method, and our own script averages over energy, so counts and shares are approximate.", "A shell's centre is the mean energy of the middle 80% of its filled states, over all its element's atoms, and its marks are the means around their 10% and 90% points. Its count includes its share of the bonds, so a formally empty shell has one too.", "What a shell has below the lowest energy that is counted, as in the 2s bands of N, O and F, is left out, so its count can be short.", "Energies are from the valence-band top, and states are counted down to −12 eV. A shell may have gaps between its marks, so its centre is a mean and needn't be a level. Weight in a distant band can pull a mark far out, and the centre too.", "The shares of the highest filled and the lowest empty state are means over any states that are degenerate with them. Those within 0.3 eV can differ, since a flatter band nearby can outweigh that state.", "The rest of the states lies in shells that aren't named, such as most elements' outer s, or in no orbital, as between the atoms. Most metals' empty p shells aren't projected on, so their neighbours' counts and shares take in part of that weight.", "These states are calculated without spin–orbit coupling, which would split Hf 5d.", "The remaining notes are on the crystal's structure and ground state.", "The gap in r²SCAN is typically 20 to 30% too narrow, by our tests."], "structure": {"cell": {"a": 8.682, "b": 8.698, "c": 8.708, "alpha": 109.31, "beta": 109.46, "gamma": 109.4}, "sites": [["Hf", "1a", 0, 0, 0], ["Hf", "1a", 0.0009, 0.4946, 0.5058], ["Hf", "1a", 0.0414, 0.2893, 0.8243], ["Hf", "1a", 0.2153, 0.2554, 0.547], ["Hf", "1a", 0.2511, 0.046, 0.7928], ["Hf", "1a", 0.2645, 0.5433, 0.2958], ["Hf", "1a", 0.2831, 0.8254, 0.0491], ["Hf", "1a", 0.4671, 0.7844, 0.7496], ["Hf", "1a", 0.4935, 0.0641, 0.5754], ["Hf", "1a", 0.5007, 0.5711, 0.0822], ["Hf", "1a", 0.5311, 0.2798, 0.3179], ["Hf", "1a", 0.7155, 0.7561, 0.5416], ["Hf", "1a", 0.7454, 0.0401, 0.3], ["Hf", "1a", 0.7558, 0.5509, 0.809], ["Hf", "1a", 0.7722, 0.3156, 0.0387], ["Hf", "1a", 0.9647, 0.7889, 0.2588], ["O", "1a", 0.0047, 0.2644, 0.066], ["O", "1a", 0.0236, 0.5842, 0.3046], ["O", "1a", 0.1999, 0.7597, 0.7573], ["O", "1a", 0.4829, 0.3134, 0.5556], ["O", "1a", 0.5203, 0.8018, 0.0179], ["O", "1a", 0.7843, 0.2989, 0.779], ["O", "1a", 0.8018, 0.5505, 0.5723], ["O", "1a", 0.987, 0.0521, 0.2545], ["N", "1a", 0.0209, 0.7668, 0.0309], ["N", "1a", 0.2155, 0.9907, 0.5145], ["N", "1a", 0.2372, 0.5702, 0.0535], ["N", "1a", 0.2582, 0.5014, 0.5278], ["N", "1a", 0.2843, 0.0831, 0.0632], ["N", "1a", 0.2979, 0.3109, 0.8235], ["N", "1a", 0.4799, 0.4922, 0.2841], ["N", "1a", 0.4878, 0.8088, 0.5165], ["N", "1a", 0.5107, 0.0244, 0.3263], ["N", "1a", 0.5233, 0.0683, 0.8374], ["N", "1a", 0.7037, 0.5202, 0.0173], ["N", "1a", 0.7121, 0.7712, 0.8035], ["N", "1a", 0.7422, 0.271, 0.2511], ["N", "1a", 0.7628, 0.8131, 0.3352], ["N", "1a", 0.9743, 0.2731, 0.5635], ["N", "1a", 0.9774, 0.0066, 0.7496]], "relaxed_in": "r²SCAN", "starting_structure": "a calculated one from the Materials Project"}, "values": {"filled_shells": {"Hf 5d": {"electrons_per_atom": 1.9, "centre_eV": -3.45, "lower_mark_eV": -5.3, "upper_mark_eV": -1.3}, "O 2p": {"electrons_per_atom": 5.0, "centre_eV": -4.14, "lower_mark_eV": -5.5, "upper_mark_eV": -1.8}, "N 2p": {"electrons_per_atom": 4.2, "centre_eV": -2.33, "lower_mark_eV": -4.4, "upper_mark_eV": -0.7}}, "shares_within_0.3_eV_of_the_valence_band_top_percent": {"N 2p": 81, "Hf 5d": 10, "O 2p": 5, "the rest": 5}, "shares_within_0.3_eV_of_the_conduction_band_bottom_percent": {"Hf 5d": 89, "N 2p": 6, "O 2p": 2, "the rest": 3}, "shares_of_the_highest_filled_state_percent": {"N 2p": 84, "Hf 5d": 8, "O 2p": 3, "the rest": 5}, "shares_of_the_lowest_empty_state_percent": {"Hf 5d": 91, "N 2p": 5, "O 2p": 2, "the rest": 2}}, "ground_state": {"method": "r²SCAN", "program": "our DFT code", "energy_above_hull_meV_per_atom": 0, "magnetic_order": "none"}, "run_times": {"this_property": ["Our DFT code, r²SCAN single point with density of states (40 atoms, 4×4×4 k-mesh, 8×8×8 k-mesh for the density of states): 12 min on 16 vCPUs (AMD EPYC)."]}}